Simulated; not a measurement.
{"compound": "Zn(tmeda)Cl2", "formula": "C6H16Cl2N2Zn", "g_per_mol": 252.5, "ligands_with_charges_guessed_from_their_bond_lengths": {"tmeda": "CN(C)CCN(C)C, bound by 2 N", "Cl": "[Cl-], bound by 1 Cl"}, "crystal": "The start is a measured structure (at 293 K, Di-Mei Chen et al., 2006, doi:10.1107/S1600536806045016; COD 2211654). As it's used here, it's in P2_1/c and is made of molecules, with 4 C6H16Cl2N2Zn in a primitive cell.", "method": "Plane-wave PAW DFT in VASP 6.6.1, at 520 eV, without spin–orbit coupling. rev-vdW-DF2 relaxed the crystal, with its cell and in its starting symmetry unless a mode at Γ proved clearly unstable, and the free molecule. r²SCAN-D4, r²SCAN+rVV10 and, in all but the dearest crystals, PBE0-D4 are single points on those structures. The compound is taken to stay this crystal and to evaporate whole: melting, other crystal forms, the loss of a ligand and decomposition weren't calculated, so a value doesn't show that it can be sublimed. Each molecule is in a cube that keeps it over 9 Å from its images, with a dipole correction. The crystal's k-mesh is 2×2×2 for its energies, in a primitive cell of 7.5×11.2×13.1 Å, and repeats over at least 10.5 Å for its relaxation. PBE0's exact exchange is cut off at 7 Å in both phases. No larger or smaller molecule was tried in the vapour. Every method shares rev-vdW-DF2's harmonic vibrations. The crystal has no thermal expansion or disorder, which overstates the entropy of sublimation and the pressure. The gas is ideal, with one conformer and any mirror image. Above its melting point the real pressure is the liquid's, which is lower. The vibrations come from finite differences, of 0.015 Å in the gas and 0.015 Å in the crystal, in a cell of 216 atoms at one k-point, with Phonopy and no dipole–dipole correction. Imaginary modes count as real, and none as under 8 cm⁻¹. By our own approximation, each group that can turn has a weak further spring, so that its entropy tends to a free rotor's and doesn't grow without limit.", "known_errors": ["In a check against measurements, rev-vdW-DF2 met our marks for enthalpies and temperatures, but missed our mark for changes between like compounds. They're mostly halides, carbonyls, cyclopentadienyls and β-diketonates, with no amide or alkoxide. Some vibrations, single points and gases' shapes were redone after its first scores.", "On 69 measured crystals the enthalpy's mean error was 13% in rev-vdW-DF2, 13% in r²SCAN-D4, 19% in r²SCAN+rVV10 and 11% in PBE0-D4, with biases of +8%, +3%, +17% and +3%. Part of that is the measurements', as two of one compound differ by 13% on average, in the 39 that have several. In rev-vdW-DF2 the change between 92 like pairs was off by 14 kJ/mol (81% of its mean size), with the right sign in 40 of the 53 changes of 10 kJ/mol or more.", "On 29, the kelvins at which a measured pressure is reached were off by 8%, 12%, 8% and 12%, in that order of methods, and the pressures by a mean 1.0, 1.6, 1.0 and 1.7 powers of ten. For the 16 metal-organics, hypothetical packings included, log10 of the calculated pressure over the measured one averaged +1.2, +1.9, +0.1 and +2.4, and 9 M(acac)3's entropies of sublimation were 12 to 20% too high, which r²SCAN+rVV10's high enthalpies offset.", "Hypothetical packings were off by 24% in 25 enthalpies and 15% in 6 temperatures, in rev-vdW-DF2. The worst temperature, ZrBr4's, was off by -44%.", "A second DFT program, our DFT code, repeated 44 early crystals' static energies on the same structures. It differed by a mean 1.5% in r²SCAN+rVV10, but was always lower in rev-vdW-DF2: by 4 to 7% for compounds with carbon, and by up to 18% for halides.", "In small crystals, 680 eV (six tested) or finer grids (five) moved the static energies by 0.6% at most. Another 3 Å on the least vacuum and the mesh's least repeat (eleven) moved them by up to 0.3%, or 2% in SbI3. A larger cell for the vibrations moved six crystals' entropies by up to 1.6%, and their lowest optical modes by up to 7%, but in 39 whose first cell had forces of over 0.04 eV/Å it moved the entropy by up to 6%, and in 17 of those a low mode by 10 to 58%. ", "For a random 30 early molecules of over 35 atoms, a longer search of the gas's shapes, from another seed, gained at most 0.6 kJ/mol (0.3% of the static energy). "], "spin": {"net_unpaired_electrons": "0", "about": "No other spin of the crystal's own molecule was calculated."}, "sublimation": [{"change": "Zn(tmeda)Cl2, crystal → Zn(tmeda)Cl2, gas", "static_energy_kJ_per_mol": {"rev-vdW-DF2": 127.2, "r²SCAN-D4": 120.9, "r²SCAN+rVV10": 132.0, "PBE0-D4": 119.2, "range": "12.8 kJ/mol, 10% of their mean size"}, "enthalpy_at_298_K_kJ_per_mol": {"rev-vdW-DF2": 121.3, "r²SCAN-D4": 115.1, "r²SCAN+rVV10": 126.1, "PBE0-D4": 113.4, "range": "12.7 kJ/mol, 11% of their mean size"}, "entropy_at_298_K_and_1_bar_J_per_mol_K": 204, "zero_point_change_kJ_per_mol": -3.9}], "vapour_pressure_over_the_crystal": {"°C": [25, 150, 200, 250], "log10_Pa": {"r²SCAN-D4": [-4.5, 1.4, 2.9, 4.0], "r²SCAN+rVV10": [-6.5, 0.0, 1.6, 2.9], "PBE0-D4": [-4.2, 1.6, 3.0, 4.2]}, "K_at_which_it_is_133_Pa_(1_Torr)": {"rev-vdW-DF2": 472, "r²SCAN-D4": 447, "r²SCAN+rVV10": 491, "PBE0-D4": 440, "range": "51 K, 11% of their mean size"}}, "parts_of_the_first_static_energy_kJ_per_mol": {"parting_the_rigid_molecules_in_rev-vdW-DF2": 138.8, "their_relaxing_in_the_gas_in_rev-vdW-DF2": -11.7, "the_D4_term_of_r²SCAN-D4": 47.3, "the_D4_term_of_PBE0-D4": 78.1}, "in_rev-vdW-DF2": {"mean_bonds_Å": {"measured": {"Zn–Cl": 2.214, "Zn–N": 2.092}, "relaxed_crystal": {"Zn–Cl": 2.23, "Zn–N": 2.114}, "gas": {"Zn–Cl": 2.189, "Zn–N": 2.186}}, "crystal": {"density_g_per_cm3": 1.554, "short_contacts_between_molecules_Å": {"Cl···H": 2.7, "H···H": 2.25, "Cl···C": 3.57}, "lowest_optical_modes_at_Γ_cm-1": "23 28 37 38 39 47 47 53 55 60 60 62", "space_group": "P2_1/c", "hall_symbol": "-P 2ybc", "cell_Å_and_degrees": [7.477, 13.137, 11.226, 90.0, 101.878, 90.0], "fractional_sites": "Zn 0.1845 0.0607 0.7769; Cl 0.2993 0.0546 0.6093; Cl 0.2090 0.9223 0.8948; N 0.2592 0.1930 0.8833; N 0.9150 0.1180 0.7380; C 0.2761 0.1690 0.0144; C 0.4307 0.2415 0.8658; C 0.8643 0.1535 0.6102; C 0.7806 0.0409 0.7596; C 0.1010 0.2620 0.8395; C 0.9206 0.2049 0.8240; H 0.2993 0.2402 0.0679; H 0.3921 0.1170 0.0434; H 0.1511 0.1316 0.0294; H 0.4252 0.2533 0.7681; H 0.4517 0.3156 0.9135; H 0.5458 0.1909 0.9030; H 0.8684 0.0890 0.5485; H 0.9605 0.2123 0.5935; H 0.7250 0.1860 0.5926; H 0.6415 0.0734 0.7428; H 0.8189 0.0134 0.8538; H 0.7804 0.9773 0.6960; H 0.1167 0.2941 0.7515; H 0.1035 0.3263 0.9036; H 0.9020 0.1736 0.9117; H 0.8069 0.2583 0.7905"}, "gas": {"Zn(tmeda)Cl2": {"search": "The learned potential OrbMol-v2 relaxed 16 shaken starts, with any groups turned, and no other isomer tried. DFT relaxed the shape that it has in the crystal's start, and the potential's lowest. They ended within 0.3 kJ/mol.", "ligand_atoms_at_bonding_distance": "Zn has 2 Cl and 2 N", "dipole_D": 8.17, "symmetry_within_0.3_Å": {"symmetry_number": 2, "is_chiral": true}, "lowest_modes_cm-1": "37 78 93 105 112 157 171 178 195 195 226 236", "structure_Å": "Zn -0.245 0.277 -0.504; Cl -1.991 -0.768 -1.310; Cl 0.818 2.095 -1.102; N -0.506 0.357 1.666; N 1.279 -1.231 -0.077; C 0.107 1.578 2.226; C -1.934 0.301 2.037; C 0.784 -2.586 -0.395; C 2.522 -0.966 -0.828; C 0.199 -0.860 2.130; C 1.508 -1.070 1.377; H 0.029 1.577 3.331; H -0.408 2.457 1.820; H 1.159 1.653 1.928; H -2.404 -0.564 1.551; H -2.053 0.234 3.135; H -2.434 1.210 1.678; H 0.579 -2.650 -1.471; H -0.159 -2.784 0.127; H 1.536 -3.348 -0.113; H 3.322 -1.669 -0.527; H 2.842 0.069 -0.653; H 2.325 -1.087 -1.902; H -0.474 -1.715 1.965; H 0.397 -0.803 3.219; H 2.167 -0.199 1.514; H 2.039 -1.952 1.788"}}}, "run_times": ["r²SCAN single point on a molecule, to choose its spin, in VASP (27 atoms): 47 s on 16 vCPUs (AMD EPYC).", "rev-vdW-DF2 relaxation of a crystal and its cell in VASP (108 atoms): 375 s on 16 vCPUs (AMD EPYC).", "rev-vdW-DF2 force constants of a crystal by finite differences in VASP, 5 runs (216 atoms): 2,388 to 3,124 s each on 32 vCPUs (AMD EPYC).", "phonons and free energies from the force constants, in Phonopy (108 atoms): 4 s on 4 vCPUs (Intel Xeon).", "single points on a crystal, up to r²SCAN+rVV10, in VASP (108 atoms): 487 s on 16 vCPUs (AMD EPYC).", "single points on a crystal, up to PBE0, in VASP (108 atoms): 2,416 s on 32 vCPUs (AMD EPYC).", "rev-vdW-DF2 single point on a molecule in its crystal's shape, in VASP (27 atoms): 65 s on 16 vCPUs (AMD EPYC).", "a search of a molecule's shapes, with the learned potential OrbMol-v2 (27 atoms): 25 s on 8 vCPUs (AMD EPYC).", "rev-vdW-DF2 relaxation of a molecule in VASP, 2 runs (27 atoms): 198 to 248 s each on 16 vCPUs (AMD EPYC).", "rev-vdW-DF2 force constants of a molecule by finite differences in VASP, 2 runs (27 atoms): 1,297 to 1,629 s each on 16 vCPUs (AMD EPYC, Intel Xeon).", "single points on a molecule, up to r²SCAN+rVV10, in VASP (27 atoms): 215 s on 16 vCPUs (Intel Xeon).", "single points on a molecule, up to PBE0, in VASP (27 atoms): 214 s on 16 vCPUs (AMD EPYC)."]}